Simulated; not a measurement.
{"formula": "C12H14Br2I4N2Pb", "space_group": "P2_1/c", "property": "spin–orbit splittings at the band edges", "method": {"name": "r²SCAN with spin–orbit coupling", "program": "dft", "known_error": "In our tests on 11 semiconductors with no atom heavier than tellurium, r²SCAN's split-off energies were typically 5% under the measured ones (in Carrier and Wei, arXiv:cond-mat/0403409), while its gaps are usually too narrow, and its spin splittings have had only one test against measurement (Sakano et al., arXiv:1205.3005)."}, "notes": ["The bands, and so the gap, were made self-consistent with spin–orbit coupling, with no atom moved.", "The crystal has an inversion, which with time reversal keeps every level twofold, so no band's spins are split.", "The remaining notes are on the crystal's structure and ground state.", "Without spin–orbit coupling, the gap in r²SCAN+rVV10 of a halide of Tl or Pb is typically about 10% too narrow.", "With spin–orbit coupling a gap in r²SCAN+rVV10 is usually too narrow, so it needn't be nearer the real one than the gap without."], "caution": "The crystal's structure or ground state is in some doubt; see the notes after the results.", "structure": {"cell": {"a": 15.439, "b": 8.04, "c": 9.081, "beta": 99.83}, "sites": [["N", "4e", 0.1817, 0.0046, 0.4656], ["H", "4e", 0.1324, 0.5625, 0.0023], ["H", "4e", 0.1698, 0.1297, 0.4839], ["H", "4e", 0.1775, 0.5103, 0.8516], ["H", "4e", 0.2361, 0.0347, 0.7585], ["H", "4e", 0.3164, 0.6203, 0.8493], ["H", "4e", 0.386, 0.5174, 0.3957], ["H", "4e", 0.4669, 0.6745, 0.9873], ["Pb", "2a", 0, 0, 0], ["C", "4e", 0.2689, 0.5395, 0.0467], ["C", "4e", 0.2865, 0.5119, 0.1995], ["C", "4e", 0.3317, 0.5997, 0.9689], ["C", "4e", 0.3706, 0.5415, 0.2768], ["C", "4e", 0.4161, 0.6297, 0.046], ["C", "4e", 0.4345, 0.5979, 0.1982], ["I", "4e", 0.0394, 0.6712, 0.1977], ["I", "4e", 0.2052, 0.0758, 0.0805], ["Br", "4e", 0.4477, 0.1231, 0.2011]], "relaxed_in": "r²SCAN+rVV10", "starting_structure": "a measured one from the Crystallography Open Database"}, "values": {"r²SCAN_gap_without_the_coupling_eV": 2.55, "r²SCAN_gap_with_the_coupling_eV": 1.82, "valence_top_at": "Γ", "conduction_bottom_at": "Γ", "valence_spin_splitting_meV": 0, "valence_spin_splitting_coefficient_α_eV_Å": 0, "conduction_spin_splitting_meV": 0, "conduction_spin_splitting_coefficient_α_eV_Å": 0}, "ground_state": {"method": "r²SCAN+rVV10", "program": "dft", "energy_above_hull_meV_per_atom": 166, "magnetic_order": "none"}, "notes_on_the_results": {"notes": ["Without the coupling, neither edge is a threefold level that lies clear of the other bands, so no split-off energy is given.", "The remaining notes are on the crystal's structure and ground state.", "The ground state's band edges weren't searched for again with spin–orbit coupling, so its gap with that may be too wide."]}, "run_times": {"this_property": ["r²SCAN single point, 2 runs (70 atoms): 11 s (12 k-points) and 22 s (36 k-points) on 16 vCPUs (AMD EPYC).", "r²SCAN single point with band energies, 2 runs (70 atoms, 12 k-points): 16 s (bands at 14 k-points) and 42 s (bands at 63 k-points) on 16 vCPUs (AMD EPYC).", "r²SCAN+SOC single point with band energies (70 atoms, 12 k-points, with a search for the band edges over many further k-points): 57 s on 16 vCPUs (AMD EPYC).", "Together these used 39 vCPU-minutes."]}}